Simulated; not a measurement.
{"formula": "K2PbMgCl6", "space_group": "P2_1/c", "property": "Bader charges", "method": {"name": "r²SCAN+rVV10, with Bader's analysis of the density", "program": "our DFT code", "known_error": "In our tests on over 100 crystals, our DFT code's and VASP's mean charges of an element differed by 0.01 e in the median, and by about 0.3 e at most, in perchlorates, where our DFT code's match a calculation with all the electrons."}, "notes": ["A Bader charge is not an oxidation state: in a salt it's usually smaller, and in an alloy it also counts how the atoms share the space.", "Our own script averages the atoms' charges, and gives any maximum of the density on a bond between two like atoms of a non-metal or metalloid to those atoms.", "The values leave out spin–orbit coupling.", "The remaining notes are on the crystal's structure and ground state.", "Without spin–orbit coupling, the gap in r²SCAN+rVV10 of a halide of Tl or Pb is typically about 10% too narrow.", "With spin–orbit coupling a gap in r²SCAN+rVV10 is usually too narrow, so it needn't be nearer the real one than the gap without."], "values": {"mean_charges_e": {"K": 0.87, "Pb": 1.33, "Mg": 1.74, "Cl": -0.8}, "mean_basin_volumes_Å3": {"K": 21.1, "Pb": 23.6, "Mg": 5.6, "Cl": 33.3}}, "structure": {"cell": {"a": 7.06, "b": 7.495, "c": 12.419, "beta": 124.37}, "sites": [["K", "4e", 0.2799, 0.0792, 0.7526], ["Pb", "2a", 0, 0, 0], ["Mg", "2d", 0.5, 0, 0.5], ["Cl", "4e", 0.1632, 0.0265, 0.2686], ["Cl", "4e", 0.2591, 0.6783, 0.0515], ["Cl", "4e", 0.3832, 0.2129, 0.0543]], "relaxed_in": "r²SCAN+rVV10", "starting_structure": "a calculated one from the Alexandria database"}, "ground_state": {"method": "r²SCAN+rVV10", "program": "our DFT code", "energy_above_hull_meV_per_atom": 27, "magnetic_order": "none"}, "run_times": {"this_property": ["Our DFT code, r²SCAN+rVV10 single point with Bader charges (20 atoms, 72 k-points): 20 s on 16 vCPUs (Intel Xeon)."]}}